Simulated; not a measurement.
{"formula": "Y3Au3Bi4", "space_group": "I-43d", "property": "Bader charges", "method": {"name": "r²SCAN+rVV10, with Bader's analysis of the density", "program": "our DFT code", "known_error": "In our tests on over 100 crystals, our DFT code's and VASP's mean charges of an element differed by 0.01 e in the median, and by about 0.3 e at most, in perchlorates, where our DFT code's match a calculation with all the electrons."}, "notes": ["A Bader charge is not an oxidation state: in a salt it's usually smaller, and in an alloy it also counts how the atoms share the space.", "Our own script averages the atoms' charges, and gives any maximum of the density on a bond between two like atoms of a non-metal or metalloid to those atoms.", "The values leave out spin–orbit coupling.", "The remaining notes are on the crystal's structure and ground state.", "Without spin–orbit coupling, the gap in r²SCAN+rVV10 of a compound of Pb, Bi or Po can be far wider than the real one, as it is in PbTe and Bi₂Te₃.", "With spin–orbit coupling a gap in r²SCAN+rVV10 is usually too narrow, so it needn't be nearer the real one than the gap without."], "caution": "The crystal's structure or ground state is in some doubt; see the notes after the results.", "structure": {"cell": {"a": 10.061}, "sites": [["Y", "12a", 0.375, 0, 0.25], ["Au", "12b", 0.875, 0, 0.25], ["Bi", "16c", 0.0904, 0.0904, 0.0904]], "relaxed_in": "r²SCAN+rVV10", "starting_structure": "a calculated one from the Alexandria database"}, "values": {"mean_charges_e": {"Y": 1.76, "Au": -1.24, "Bi": -0.39}, "mean_basin_volumes_Å3": {"Y": 16.8, "Au": 26.7, "Bi": 31.0}}, "ground_state": {"method": "r²SCAN+rVV10", "program": "our DFT code", "energy_above_hull_meV_per_atom": 0, "magnetic_order": "none"}, "notes_on_the_results": {"notes": ["The remaining notes are on the crystal's structure and ground state.", "The ground state's band edges weren't searched for again with spin–orbit coupling, so its gap with that may be too wide."]}, "run_times": {"this_property": ["Our DFT code, r²SCAN+rVV10 single point with Bader charges (20 atoms, 5×5×5 k-mesh): 60 s on 4 vCPUs (AMD EPYC)."]}}